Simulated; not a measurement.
{"series": "Loss of NCMe from Zr(NCMe)Z4 as a neutral molecule, in the gas", "what_changes": "the ligand Z, which stays", "about": "These values are gathered from the members' own records, and the series may have further members that aren't given here. A pair of members is compared in the methods that have both. The methods disagree on it if two put it in opposite orders, each by more than any stated margin, and it's otherwise too close to tell if one is within that margin. Signs are counted likewise. A percentage is null where the mean size is within the margin. Agreement between methods doesn't show that they're right.", "quantities": [{"quantity": "the reaction's enthalpy at 298 K, in kJ/mol", "methods_and_checks": ["Single points, in Gaussian bases, on PBE0-D3(BJ) structures, with shared vibrational and spin–orbit terms. CCSD(T) is in a triple-zeta basis, with MP2's correction to quadruple zeta. A member may never have been made. The check that follows covers only the members that are marked as within it. On 25 measured binding enthalpies of neutral ligands (mostly CO on transition metals, and amines and ethers on group 13), ωB97M-V is off by a mean of 13 kJ/mol (12%), and misses the marks that were set beforehand."], "members": [{"member": "ZrF4(NCMe) (Z = F)", "ωB97M-V": 71.1, "PBE0-D3(BJ)": 67.6, "r²SCAN-D4": 70.4, "ωB97M(2)": 71.9, "CCSD(T)": 73.2}, {"member": "ZrCl4(NCMe) (Z = Cl)", "ωB97M-V": 67.4, "PBE0-D3(BJ)": 65.6, "r²SCAN-D4": 65.7, "ωB97M(2)": 68.1, "CCSD(T)": 66.3}, {"member": "Zr(NMe2)4(NCMe) (Z = NMe2, dimethylamido)", "ωB97M-V": 29.0, "PBE0-D3(BJ)": 26.9, "r²SCAN-D4": 27.9, "ωB97M(2)": 28.8, "CCSD(T)": 29.0}, {"member": "Zr(OMe)4(NCMe) (Z = OMe, methoxo)", "ωB97M-V": 26.4, "PBE0-D3(BJ)": 24.6, "r²SCAN-D4": 29.0, "ωB97M(2)": 25.4, "CCSD(T)": 25.9}], "agreement": {"margin": 4.0, "all methods": {"on_each_member's_sign": {"agree": 4, "disagree": 0}, "on_each_pair's_order": {"agree": 4, "disagree": 0, "too_close_to_tell": 2}}, "PBE0-D3(BJ) against ωB97M-V": {"on_each_member's_sign": {"agree": 4, "disagree": 0}, "on_each_pair's_order": {"agree": 4, "disagree": 0, "too_close_to_tell": 2}, "mean_difference": -2.3, "mean_absolute_difference_as_percent_of_the_mean_size": 4.7, "mean_absolute_difference_in_changes_between_members_as_percent_of_their_mean_size": 3.1}, "r²SCAN-D4 against ωB97M-V": {"on_each_member's_sign": {"agree": 4, "disagree": 0}, "on_each_pair's_order": {"agree": 4, "disagree": 0, "too_close_to_tell": 2}, "mean_difference": -0.225, "mean_absolute_difference_as_percent_of_the_mean_size": 3.1, "mean_absolute_difference_in_changes_between_members_as_percent_of_their_mean_size": 7.7}, "ωB97M(2) against ωB97M-V": {"on_each_member's_sign": {"agree": 4, "disagree": 0}, "on_each_pair's_order": {"agree": 4, "disagree": 0, "too_close_to_tell": 2}, "mean_difference": 0.075, "mean_absolute_difference_as_percent_of_the_mean_size": 1.4, "mean_absolute_difference_in_changes_between_members_as_percent_of_their_mean_size": 3.7}, "CCSD(T) against ωB97M-V": {"on_each_member's_sign": {"agree": 4, "disagree": 0}, "on_each_pair's_order": {"agree": 4, "disagree": 0, "too_close_to_tell": 2}, "mean_difference": 0.125, "mean_absolute_difference_as_percent_of_the_mean_size": 1.9, "mean_absolute_difference_in_changes_between_members_as_percent_of_their_mean_size": 5.9}}}, {"quantity": "the length of the bond that breaks, in Å", "methods_and_checks": ["Relaxed in PBE0-D3(BJ), in the DFT code. On 33 measured gas-phase bond lengths, PBE0-D3(BJ) is off by a mean of 0.009 Å (0.5%), and passes the marks that were set beforehand."], "members": [{"member": "ZrF4(NCMe) (Z = F)", "PBE0-D3(BJ)": 2.448}, {"member": "ZrCl4(NCMe) (Z = Cl)", "PBE0-D3(BJ)": 2.394}, {"member": "Zr(NMe2)4(NCMe) (Z = NMe2, dimethylamido)", "PBE0-D3(BJ)": 2.524}, {"member": "Zr(OMe)4(NCMe) (Z = OMe, methoxo)", "PBE0-D3(BJ)": 2.524}]}]}